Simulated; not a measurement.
{"formula": "ScRhAu4", "space_group": "C2/m", "property": "Bader charges", "method": {"name": "r²SCAN, with Bader's analysis of the density", "program": "our DFT code", "known_error": "In our tests on over 100 crystals, our DFT code's and VASP's mean charges of an element differed by 0.01 e in the median, and by about 0.3 e at most, in perchlorates, where our DFT code's match a calculation with all the electrons."}, "notes": ["Sites are numbered by element in the order of the structure's list, and are given only where an element's atoms differ by 0.05 e or more.", "A Bader charge is not an oxidation state: in a salt it's usually smaller, and in an alloy it also counts how the atoms share the space.", "Our own script averages the atoms' charges, and gives any maximum of the density on a bond between two like atoms of a non-metal or metalloid to those atoms.", "Electrons between the atoms, as in an electride, count as an atom's unless the density has a maximum there.", "The values leave out spin–orbit coupling."], "structure": {"cell": {"a": 5.072, "b": 8.677, "c": 5.018, "beta": 112.56}, "sites": [["Sc", "2a", 0, 0, 0], ["Rh", "2d", 0, 0.5, 0.5], ["Au", "4g", 0, 0.3365, 0], ["Au", "4h", 0, 0.1665, 0.5]], "relaxed_in": "r²SCAN", "starting_structure": "a calculated one from the Alexandria database"}, "values": {"mean_charges_e": {"Sc": 1.71, "Rh": -0.16, "Au": -0.39}, "charges_of_unlike_sites_e": {"Au1": -0.45, "Au2": -0.32}, "mean_basin_volumes_Å3": {"Sc": 10.0, "Rh": 16.8, "Au": 18.8}}, "ground_state": {"method": "r²SCAN", "program": "our DFT code", "energy_above_hull_meV_per_atom": 75, "magnetic_order": "none"}, "run_times": {"this_property": ["Our DFT code, r²SCAN single point with Bader charges (6 atoms, 10×10×10 k-mesh): 34 s on 4 vCPUs (Intel Xeon)."]}}